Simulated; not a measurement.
{"formula": "CrPSe3", "space_group": "P2_1/m", "property": "band gap and magnetic moments under pressure", "method": {"name": "r²SCAN+rVV10, from cells of slightly less and more volume with the shape and atoms relaxed, at 0 K", "program": "dft", "known_error": "In our tests of r²SCAN on nine mostly stiff crystals without moments, the gap's dE/d ln V was on average 1.0 eV from the measured one and its dE/dP 7 meV per GPa, though a soft crystal's error per GPa can be many times that, and those tests say nothing of a magnet's slopes."}, "notes": ["Its molecules, chains or layers are only weakly bound to one another, so the modulus, and any slope per GPa, is rough.", "The remaining notes are on the crystal's structure and ground state.", "Without a U, the gap in r²SCAN+rVV10 of a compound with moments on an open d shell can be several times too narrow.", "r²SCAN+rVV10 can choose the wrong magnetic order, or give one to a crystal that really has none."], "caution": "Some of these results are doubtful; see the notes after them.", "structure": {"cell": {"a": 6.174, "b": 11.258, "c": 6.991, "beta": 112.96}, "sites": [["Cr", "4f", 0.2444, 0.0841, 0.4721], ["P", "2e", 0.6266, 0.25, 0.2246], ["P", "2e", 0.7849, 0.25, 0.5721], ["Se", "2e", 0.0032, 0.25, 0.2186], ["Se", "2e", 0.4976, 0.25, 0.6914], ["Se", "4f", 0.0199, 0.0936, 0.7123], ["Se", "4f", 0.4761, 0.0445, 0.2539]], "relaxed_in": "r²SCAN+rVV10", "starting_structure": "a calculated one from the Materials Project"}, "values": {"gap_slope_with_pressure_meV_per_GPa": 4.1, "gap_slope_with_log_volume_eV": -0.11, "least_direct_gap_slope_with_log_volume_eV": -0.81, "log_moment_slope_with_log_volume": 0.17, "hydrostatic_bulk_modulus_GPa": 27.6}, "ground_state": {"method": "r²SCAN+rVV10", "program": "dft", "energy_above_hull_meV_per_atom": 26, "band_gap_eV": 0.42, "magnetic_order": "ferromagnetic", "kind_of_order_is_decided_in_this_method": false}, "notes_on_the_results": {"notes": ["With 2% less and more volume (steps of 0.02 in ln V), and the shape and atoms relaxed, in the same magnetic order, the pressure changes by +0.61 and −0.49 GPa, which is a bulk modulus of 27.6 GPa. Each 1% of volume changes a by 0.15%, b by 0.12% and c by 0.63%, and the angles too.", "The r²SCAN+rVV10 gap changes by +3 meV when squeezed and by −2 meV when stretched, so dE/d ln V is −0.11 eV and dE/dP is 4.1 meV per GPa.", "The least direct gap changes by +17 meV when squeezed and by −16 meV when stretched, so its dE/d ln V is −0.81 eV and its dE/dP is 29.3 meV per GPa.", "The integral of the spin density's size, which is 0.73 μB per atom, changes by −0.34% when squeezed and by +0.33% when stretched, so d ln m/d ln V is 0.17. The net moment doesn't change.", "Its elastic constants didn't settle whether the structure is mechanically stable, and these results are for it with its symmetry kept.", "A slope of under 1 eV in the volume is within the method's error, so even its sign is unsure.", "The remaining notes are on the crystal's structure and ground state.", "The crystal's relaxation began in space group C2/m with 10 atoms in the primitive cell, and didn't keep that symmetry.", "The magnetic order is undecided, since an order that lay near or below parallel spins in rougher runs has no final run on this structure.", "The gap depends on the magnetic order: on the k-points of the final runs in r²SCAN+rVV10, an order with opposed spins at +18.7 meV per Cr has a gap about 0.5 eV wider than the given order's."]}, "run_times": {"this_property": ["r²SCAN+rVV10 relaxation in a fixed cell, 7 runs (40 atoms, 54 k-points, spin-polarised): from 61 s (1 step) to 4.5 min (7 steps) on 16 vCPUs (AMD EPYC), summing to 22 min.", "r²SCAN+rVV10 single point, 3 runs (20 atoms, 90 k-points, spin-polarised): 24 to 29 s each on 16 vCPUs (AMD EPYC), summing to 78 s.", "r²SCAN+rVV10 single point with band energies, 3 runs (20 atoms, 90 k-points, bands at 42 k-points, spin-polarised): 33 to 37 s each on 16 vCPUs (AMD EPYC), summing to 1.7 min.", "Together these used 6.8 vCPU-hours."]}}